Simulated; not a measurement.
{"material": "amorphous Ca₀.₇Al₀.₃O₀.₉₉N₀.₁₁ on GaN", "family": "amorphous insulators on GaN and silicon carbide", "design": {"channel": "GaN", "host": "Ca", "guest": "Al", "share": 0.3, "nitrogen": 0.1}, "what": "one periodic stack of amorphous Ca₀.₇Al₀.₃O₀.₉₉N₀.₁₁ and GaN(0001), with two interfaces", "formula": "Al18Ca42Ga120H18N128O66", "method": "Quenched from the melt with the learned potential PET-MAD, and partly relaxed in r²SCAN with the channel's inner planes held. The barriers use this stack's line-up, HSE06 edges for the channel, and dielectric-dependent PBE0 edges for the vibrating glass. The channel is two mirrored halves, whose backs are capped with hydrogen and face each other across a gap.", "check_against_measurements": {"summary": "Barriers for holes were compared with 18 photoemission values from three groups, mostly of simple oxides on GaN. A change of insulator within one group's values was 0.63 eV off, against 1.03 eV for predicting no change, but among the metal oxides alone it was hardly better than predicting no change. Barriers for electrons failed the same check (1.6 eV off, no better than no change), and oxynitrides, the interface's own dipole and the other properties are unchecked.", "properties": {"barrier for holes": {"bar": "missed, with an error in a change of 0.63 eV, where 0.5 was allowed and predicting no change gives 1.03", "least_change_taken_as_resolved": "0.65 eV"}}, "failed": {"barrier for electrons": "an error in a change of 1.63 eV, against a bar of 0.50 and 1.60 for predicting no change"}}, "known_limit": "Against 12 measured cases on GaN and SiC, ten of this method's conduction edges were within about 0.8 eV, as often high as low. MgO's was about 3 eV too low, and that of an oxide of Al and Ti 1.5 eV too high. So a change in the barrier for electrons between insulators was no better than predicting none.", "caveats": ["By our own rule, a cell is partly crystallised if its cations' strongest Bragg peak is over half a perfect crystal's. Glassy ones have 0.15 to 0.4 of it, and some lie between.", "The hybrid's gaps of these glasses can miss those of real films by about 2 eV either way. Silica's is 9.9 eV against a measured 8.9 (Afanas'ev and Stesmans, 2000), and MgO's barriers on GaN are 2.3 eV for holes and 0.1 for electrons, against a measured 1.2 and 2.8 (Supardan and colleagues, 2019)."], "quench_ps": 13.8, "partly_crystallised": false, "strongest_bragg_peak_of_the_cations": 0.242, "barriers_ev": {"electrons": 1.412, "holes": 0.069}, "r2scan_gap_at_one_k_point_ev": 0.068, "largest_force_left_ev_angstrom": 0.084, "structure_from_learned_potential": {"lattice_angstrom": [[9.567, 5.524, 0.0], [-9.567, 5.524, 0.0], [0.0, 0.0, 51.724]], "sites_fractional": [["Ga", 0.9984, 0.4992, 0.541], ["Ga", 0.167, 0.8354, 0.542], ["Ga", 0.9965, 0.9995, 0.5402], ["Ga", 0.1669, 0.3368, 0.5404], ["Ga", 0.3312, 0.6654, 0.5415], ["Ga", 0.3258, 0.1691, 0.5446], ["Ga", 0.5005, 0.5068, 0.5439], ["Ga", 0.6698, 0.8389, 0.5392], ["Ga", 0.499, 0.9988, 0.5441], ["Ga", 0.6606, 0.3342, 0.5441], ["Ga", 0.8365, 0.6663, 0.5413], ["Ga", 0.8338, 0.1712, 0.5405], ["N", 0.1664, 0.6693, 0.5296], ["N", 0.3338, 0.0052, 0.5321], ["N", 0.1637, 0.1657, 0.5297], ["N", 0.3359, 0.503, 0.5298], ["N", 0.4989, 0.8339, 0.5304], ["N", 0.4934, 0.3351, 0.5322], ["N", 0.669, 0.6689, 0.5301], ["N", 0.8344, 0.004, 0.5284], ["N", 0.6622, 0.1678, 0.5309], ["N", 0.8293, 0.4972, 0.5302], ["N", 0.0009, 0.8346, 0.5301], ["N", 0.0004, 0.3358, 0.529], ["Ga", 0.1667, 0.667, 0.4918], ["Ga", 0.3339, 0.0014, 0.4929], ["Ga", 0.1672, 0.1666, 0.4918], ["Ga", 0.3345, 0.5007, 0.4919], ["Ga", 0.4993, 0.8337, 0.492], ["Ga", 0.499, 0.3335, 0.4931], ["Ga", 0.6665, 0.666, 0.4919], ["Ga", 0.8339, 0.0009, 0.491], ["Ga", 0.6654, 0.1669, 0.4926], ["Ga", 0.8323, 0.4989, 0.4921], ["Ga", 0.0003, 0.8333, 0.4917], ["Ga", 0.0001, 0.3337, 0.4914], ["N", 0.0, 0.5, 0.4799], ["N", 0.1667, 0.8333, 0.4799], ["N", 0.0, 0.0, 0.4799], ["N", 0.1667, 0.3333, 0.4799], ["N", 0.3333, 0.6667, 0.4799], ["N", 0.3333, 0.1667, 0.4799], ["N", 0.5, 0.5, 0.4799], ["N", 0.6667, 0.8333, 0.4799], ["N", 0.5, 0.0, 0.4799], ["N", 0.6667, 0.3333, 0.4799], ["N", 0.8333, 0.6667, 0.4799], ["N", 0.8333, 0.1667, 0.4799], ["Ga", 0.0, 0.5, 0.442], ["Ga", 0.1667, 0.8333, 0.442], ["Ga", 0.0, 0.0, 0.442], ["Ga", 0.1667, 0.3333, 0.442], ["Ga", 0.3333, 0.6667, 0.442], ["Ga", 0.3333, 0.1667, 0.442], ["Ga", 0.5, 0.5, 0.442], ["Ga", 0.6667, 0.8333, 0.442], ["Ga", 0.5, 0.0, 0.442], ["Ga", 0.6667, 0.3333, 0.442], ["Ga", 0.8333, 0.6667, 0.442], ["Ga", 0.8333, 0.1667, 0.442], ["N", 0.1667, 0.6667, 0.4296], ["N", 0.3333, 1.0, 0.4296], ["N", 0.1667, 0.1667, 0.4296], ["N", 0.3333, 0.5, 0.4296], ["N", 0.5, 0.8333, 0.4296], ["N", 0.5, 0.3333, 0.4296], ["N", 0.6667, 0.6667, 0.4296], ["N", 0.8333, 1.0, 0.4296], ["N", 0.6667, 0.1667, 0.4296], ["N", 0.8333, 0.5, 0.4296], ["N", 0.0, 0.8333, 0.4296], ["N", 1.0, 0.3333, 0.4296], ["Ga", 0.1667, 0.6667, 0.3918], ["Ga", 0.3333, 1.0, 0.3918], ["Ga", 0.1667, 0.1667, 0.3918], ["Ga", 0.3333, 0.5, 0.3918], ["Ga", 0.5, 0.8333, 0.3918], ["Ga", 0.5, 0.3333, 0.3918], ["Ga", 0.6667, 0.6667, 0.3918], ["Ga", 0.8333, 1.0, 0.3918], ["Ga", 0.6667, 0.1667, 0.3918], ["Ga", 0.8333, 0.5, 0.3918], ["Ga", 0.0, 0.8333, 0.3918], ["Ga", 1.0, 0.3333, 0.3918], ["N", 0.0, 0.5, 0.3794], ["N", 0.1667, 0.8333, 0.3794], ["N", 0.0, 0.0, 0.3794], ["N", 0.1667, 0.3333, 0.3794], ["N", 0.3333, 0.6667, 0.3794], ["N", 0.3333, 0.1667, 0.3794], ["N", 0.5, 0.5, 0.3794], ["N", 0.6667, 0.8333, 0.3794], ["N", 0.5, 0.0, 0.3794], ["N", 0.6667, 0.3333, 0.3794], ["N", 0.8333, 0.6667, 0.3794], ["N", 0.8333, 0.1667, 0.3794], ["Ga", 0.0, 0.5, 0.3416], ["Ga", 0.1667, 0.8333, 0.3416], ["Ga", 0.0, 0.0, 0.3416], ["Ga", 0.1667, 0.3333, 0.3416], ["Ga", 0.3333, 0.6667, 0.3416], ["Ga", 0.3333, 0.1667, 0.3416], ["Ga", 0.5, 0.5, 0.3416], ["Ga", 0.6667, 0.8333, 0.3416], ["Ga", 0.5, 0.0, 0.3416], ["Ga", 0.6667, 0.3333, 0.3416], ["Ga", 0.8333, 0.6667, 0.3416], ["Ga", 0.8333, 0.1667, 0.3416], ["N", 0.1667, 0.6667, 0.3292], ["N", 0.3333, 1.0, 0.3292], ["N", 0.1667, 0.1667, 0.3292], ["N", 0.3333, 0.5, 0.3292], ["N", 0.5, 0.8333, 0.3292], ["N", 0.5, 0.3333, 0.3292], ["N", 0.6667, 0.6667, 0.3292], ["N", 0.8333, 1.0, 0.3292], ["N", 0.6667, 0.1667, 0.3292], ["N", 0.8333, 0.5, 0.3292], ["N", 0.0, 0.8333, 0.3292], ["N", 1.0, 0.3333, 0.3292], ["H", 0.3333, 1.0, 0.3095], ["H", 0.1667, 0.1667, 0.3095], ["H", 0.3333, 0.5, 0.3095], ["H", 0.5, 0.8333, 0.3095], ["H", 0.6667, 0.6667, 0.3095], ["H", 0.6667, 0.1667, 0.3095], ["H", 0.8333, 0.5, 0.3095], ["H", 0.0, 0.8333, 0.3095], ["H", 1.0, 0.3333, 0.3095], ["Ga", 0.0041, 0.4992, 0.0025], ["Ga", 0.1678, 0.8317, 0.0019], ["Ga", 0.0003, 0.9974, 0.9976], ["Ga", 0.171, 0.331, 0.0063], ["Ga", 0.3372, 0.6678, 0.9983], ["Ga", 0.336, 0.1627, 0.9946], ["Ga", 0.507, 0.5008, 0.9972], ["Ga", 0.6695, 0.835, 0.001], ["Ga", 0.5025, 1.0, 0.0027], ["Ga", 0.6681, 0.3307, 0.0004], ["Ga", 0.8371, 0.6656, 0.0027], ["Ga", 0.8352, 0.1641, 0.0009], ["N", 0.1713, 0.6656, 0.0131], ["N", 0.3349, 0.0008, 0.0127], ["N", 0.1704, 0.1628, 0.0109], ["N", 0.3397, 0.5002, 0.0109], ["N", 0.5017, 0.8319, 0.0127], ["N", 0.5006, 0.332, 0.0102], ["N", 0.6678, 0.6654, 0.0124], ["N", 0.8372, 0.9995, 0.0127], ["N", 0.67, 0.1682, 0.0132], ["N", 0.8332, 0.4959, 0.0132], ["N", 0.0016, 0.8338, 0.0128], ["N", 0.0032, 0.3308, 0.013], ["Ga", 0.1682, 0.6673, 0.0505], ["Ga", 0.3336, 0.0011, 0.0501], ["Ga", 0.1674, 0.1634, 0.0499], ["Ga", 0.3365, 0.5024, 0.0502], ["Ga", 0.5001, 0.833, 0.0504], ["Ga", 0.4991, 0.3327, 0.049], ["Ga", 0.6661, 0.6662, 0.0502], ["Ga", 0.8343, 0.9996, 0.0502], ["Ga", 0.6671, 0.1672, 0.0508], ["Ga", 0.8326, 0.4991, 0.0509], ["Ga", 0.0004, 0.8341, 0.0505], ["Ga", 0.9991, 0.3326, 0.0513], ["N", 0.0, 0.5, 0.0626], ["N", 0.1667, 0.8333, 0.0626], ["N", 0.0, 0.0, 0.0626], ["N", 0.1667, 0.3333, 0.0626], ["N", 0.3333, 0.6667, 0.0626], ["N", 0.3333, 0.1667, 0.0626], ["N", 0.5, 0.5, 0.0626], ["N", 0.6667, 0.8333, 0.0626], ["N", 0.5, 0.0, 0.0626], ["N", 0.6667, 0.3333, 0.0626], ["N", 0.8333, 0.6667, 0.0626], ["N", 0.8333, 0.1667, 0.0626], ["Ga", 0.0, 0.5, 0.1004], ["Ga", 0.1667, 0.8333, 0.1004], ["Ga", 0.0, 0.0, 0.1004], ["Ga", 0.1667, 0.3333, 0.1004], ["Ga", 0.3333, 0.6667, 0.1004], ["Ga", 0.3333, 0.1667, 0.1004], ["Ga", 0.5, 0.5, 0.1004], ["Ga", 0.6667, 0.8333, 0.1004], ["Ga", 0.5, 0.0, 0.1004], ["Ga", 0.6667, 0.3333, 0.1004], ["Ga", 0.8333, 0.6667, 0.1004], ["Ga", 0.8333, 0.1667, 0.1004], ["N", 0.1667, 0.6667, 0.1128], ["N", 0.3333, 1.0, 0.1128], ["N", 0.1667, 0.1667, 0.1128], ["N", 0.3333, 0.5, 0.1128], ["N", 0.5, 0.8333, 0.1128], ["N", 0.5, 0.3333, 0.1128], ["N", 0.6667, 0.6667, 0.1128], ["N", 0.8333, 1.0, 0.1128], ["N", 0.6667, 0.1667, 0.1128], ["N", 0.8333, 0.5, 0.1128], ["N", 0.0, 0.8333, 0.1128], ["N", 1.0, 0.3333, 0.1128], ["Ga", 0.1667, 0.6667, 0.1506], ["Ga", 0.3333, 1.0, 0.1506], ["Ga", 0.1667, 0.1667, 0.1506], ["Ga", 0.3333, 0.5, 0.1506], ["Ga", 0.5, 0.8333, 0.1506], ["Ga", 0.5, 0.3333, 0.1506], ["Ga", 0.6667, 0.6667, 0.1506], ["Ga", 0.8333, 1.0, 0.1506], ["Ga", 0.6667, 0.1667, 0.1506], ["Ga", 0.8333, 0.5, 0.1506], ["Ga", 0.0, 0.8333, 0.1506], ["Ga", 1.0, 0.3333, 0.1506], ["N", 0.0, 0.5, 0.163], ["N", 0.1667, 0.8333, 0.163], ["N", 0.0, 0.0, 0.163], ["N", 0.1667, 0.3333, 0.163], ["N", 0.3333, 0.6667, 0.163], ["N", 0.3333, 0.1667, 0.163], ["N", 0.5, 0.5, 0.163], ["N", 0.6667, 0.8333, 0.163], ["N", 0.5, 0.0, 0.163], ["N", 0.6667, 0.3333, 0.163], ["N", 0.8333, 0.6667, 0.163], ["N", 0.8333, 0.1667, 0.163], ["Ga", 0.0, 0.5, 0.2008], ["Ga", 0.1667, 0.8333, 0.2008], ["Ga", 0.0, 0.0, 0.2008], ["Ga", 0.1667, 0.3333, 0.2008], ["Ga", 0.3333, 0.6667, 0.2008], ["Ga", 0.3333, 0.1667, 0.2008], ["Ga", 0.5, 0.5, 0.2008], ["Ga", 0.6667, 0.8333, 0.2008], ["Ga", 0.5, 0.0, 0.2008], ["Ga", 0.6667, 0.3333, 0.2008], ["Ga", 0.8333, 0.6667, 0.2008], ["Ga", 0.8333, 0.1667, 0.2008], ["N", 0.1667, 0.6667, 0.2132], ["N", 0.3333, 1.0, 0.2132], ["N", 0.1667, 0.1667, 0.2132], ["N", 0.3333, 0.5, 0.2132], ["N", 0.5, 0.8333, 0.2132], ["N", 0.5, 0.3333, 0.2132], ["N", 0.6667, 0.6667, 0.2132], ["N", 0.8333, 1.0, 0.2132], ["N", 0.6667, 0.1667, 0.2132], ["N", 0.8333, 0.5, 0.2132], ["N", 0.0, 0.8333, 0.2132], ["N", 1.0, 0.3333, 0.2132], ["H", 0.3333, 1.0, 0.2329], ["H", 0.1667, 0.1667, 0.2329], ["H", 0.3333, 0.5, 0.2329], ["H", 0.5, 0.8333, 0.2329], ["H", 0.6667, 0.6667, 0.2329], ["H", 0.6667, 0.1667, 0.2329], ["H", 0.8333, 0.5, 0.2329], ["H", 0.0, 0.8333, 0.2329], ["H", 1.0, 0.3333, 0.2329], ["N", 0.8157, 0.4203, 0.7492], ["O", 0.8139, 0.155, 0.966], ["O", 0.8683, 0.1205, 0.6683], ["O", 0.7718, 0.7641, 0.9239], ["O", 0.3441, 0.4207, 0.6383], ["O", 0.7393, 0.0179, 0.6195], ["O", 0.0763, 0.4511, 0.7768], ["Al", 0.6951, 0.6933, 0.5872], ["Ca", 0.8623, 0.3971, 0.8905], ["O", 0.2283, 0.3177, 0.7439], ["Ca", 0.0088, 0.2547, 0.7524], ["O", 0.6202, 0.3002, 0.8991], ["Al", 0.6737, 0.1554, 0.9502], ["O", 0.762, 0.7263, 0.6703], ["N", 0.0374, 0.1746, 0.6205], ["O", 0.8332, 0.157, 0.5756], ["Al", 0.618, 0.1356, 0.8894], ["Ca", 0.665, 0.1658, 0.5989], ["Ca", 0.0951, 0.8188, 0.7777], ["Ca", 0.2797, 0.7788, 0.6544], ["Ca", 0.4496, 0.4944, 0.7369], ["Al", 0.8604, 0.8552, 0.7352], ["Ca", 0.7423, 0.5231, 0.7795], ["Ca", 0.6253, 0.8666, 0.7549], ["O", 0.4741, 0.0635, 0.8666], ["Ca", 0.4783, 0.3593, 0.6078], ["Ca", 0.5085, 0.3281, 0.9361], ["Ca", 0.3581, 0.0958, 0.6661], ["O", 0.3841, 0.8747, 0.6934], ["O", 0.6579, 0.4661, 0.6352], ["O", 0.9257, 0.6717, 0.6351], ["Ca", 0.1928, 0.8518, 0.7161], ["O", 0.7288, 0.7488, 0.6197], ["O", 0.4932, 0.978, 0.5802], ["Al", 0.005, 0.5112, 0.7537], ["Ca", 0.7747, 0.1782, 0.8201], ["Al", 0.3386, 0.9816, 0.9534], ["Ca", 0.6864, 0.8758, 0.6544], ["Al", 0.758, 0.6412, 0.6411], ["O", 0.1788, 0.3291, 0.5754], ["O", 0.7022, 0.8514, 0.5762], ["O", 0.6963, 0.3318, 0.9605], ["Ca", 0.8988, 0.5994, 0.7139], ["N", 0.8546, 0.5395, 0.8595], ["O", 0.2529, 0.4446, 0.8141], ["Ca", 0.8365, 0.0091, 0.9385], ["Ca", 0.4361, 0.9151, 0.8304], ["O", 0.3251, 0.8767, 0.9261], ["Al", 0.8386, 0.0206, 0.591], ["N", 0.6649, 0.0757, 0.919], ["N", 0.3477, 0.147, 0.9586], ["O", 0.2836, 0.1592, 0.5828], ["O", 0.5925, 0.1688, 0.6915], ["Ca", 0.2137, 0.5374, 0.8489], ["Ca", 0.023, 0.8643, 0.67], ["Al", 0.646, 0.6486, 0.6966], ["O", 0.0759, 0.6965, 0.6832], ["O", 0.6687, 0.8209, 0.9652], ["O", 0.7501, 0.2097, 0.8646], ["O", 0.2101, 0.5208, 0.6698], ["Ca", 0.6695, 0.2971, 0.6558], ["N", 0.8903, 0.3717, 0.7291], ["O", 0.1604, 0.6323, 0.6206], ["Ca", 0.1797, 0.1066, 0.7283], ["Ca", 0.5033, 0.799, 0.5998], ["O", 0.4695, 0.5908, 0.6889], ["Ca", 0.8389, 0.4925, 0.6013], ["O", 0.957, 0.6445, 0.8077], ["O", 0.3001, 0.8629, 0.7963], ["Ca", 0.8398, 0.6701, 0.8922], ["Ca", 0.9366, 0.9884, 0.7866], ["O", 0.9915, 0.5005, 0.9675], ["Al", 0.1619, 0.6648, 0.5876], ["O", 0.1784, 0.0984, 0.6834], ["O", 0.8389, 0.775, 0.7662], ["Ca", 0.2966, 0.6464, 0.7107], ["Ca", 0.1633, 0.6546, 0.9428], ["Al", 0.4834, 0.026, 0.7127], ["O", 0.6072, 0.9895, 0.7996], ["O", 0.837, 0.6754, 0.5781], ["O", 0.7244, 0.3571, 0.8144], ["O", 0.5171, 0.391, 0.7665], ["O", 0.9176, 0.5645, 0.9225], ["O", 0.3403, 0.6707, 0.9633], ["Ca", 0.5915, 0.3074, 0.7303], ["Ca", 0.0163, 0.5281, 0.6543], ["O", 0.6966, 0.7817, 0.7197], ["Ca", 0.299, 0.2835, 0.783], ["O", 0.4227, 0.6739, 0.7481], ["O", 0.3103, 0.6563, 0.5778], ["O", 0.5459, 0.5214, 0.961], ["O", 0.9701, 0.1955, 0.799], ["Al", 0.8508, 0.5027, 0.9533], ["O", 0.151, 0.0507, 0.7793], ["O", 0.8531, 0.3158, 0.6324], ["Ca", 0.2814, 0.9084, 0.8868], ["O", 0.9894, 0.8505, 0.7171], ["O", 0.2568, 0.746, 0.8562], ["O", 0.8287, 0.6458, 0.9659], ["O", 0.4988, 0.1661, 0.6298], ["O", 0.2052, 0.93, 0.6388], ["O", 0.6495, 0.3376, 0.5799], ["Al", 0.8839, 0.1703, 0.6354], ["O", 0.53, 0.5522, 0.5801], ["O", 0.5111, 0.015, 0.9661], ["O", 0.1764, 0.8385, 0.9662], ["O", 0.8948, 0.0271, 0.7436], ["O", 0.9873, 0.9872, 0.9627], ["O", 0.9873, 0.0074, 0.5781], ["O", 0.1625, 0.8193, 0.579], ["Al", 0.6952, 0.6849, 0.9532], ["Ca", 0.0184, 0.8489, 0.9373], ["Ca", 0.5046, 0.84, 0.939], ["Al", 0.0772, 0.3714, 0.8056], ["Al", 0.3807, 0.5637, 0.6586], ["Ca", 0.2798, 0.6647, 0.7776], ["O", 0.4589, 0.7304, 0.6427], ["N", 0.3717, 0.0722, 0.7313], ["Al", 0.1287, 0.1717, 0.5908], ["Ca", 0.0558, 0.7521, 0.8469], ["Ca", 0.1449, 0.2514, 0.6628], ["Ca", 0.4618, 0.0386, 0.7712], ["Ca", 0.0142, 0.8433, 0.6061], ["Ca", 0.1986, 0.4505, 0.6092], ["O", 0.0132, 0.5149, 0.5766], ["O", 0.6044, 0.0298, 0.7354], ["O", 0.6572, 0.5106, 0.7101], ["Al", 0.8833, 0.4913, 0.8271], ["Ca", 0.3366, 0.0113, 0.6023], ["N", 0.1328, 0.6834, 0.7453], ["Ca", 0.7847, 0.1496, 0.7071], ["O", 0.0552, 0.8437, 0.8884], ["O", 0.0027, 0.4234, 0.8305], ["Ca", 0.6195, 0.3204, 0.8537]]}, "structure_after_r2scan": {"lattice_angstrom": [[9.567, 5.524, 0.0], [-9.567, 5.524, 0.0], [0.0, 0.0, 51.724]], "sites_fractional": [["Ga", 0.9985, 0.5003, 0.5413], ["Ga", 0.1669, 0.8359, 0.5425], ["Ga", 0.9958, 0.0001, 0.5406], ["Ga", 0.167, 0.3378, 0.5409], ["Ga", 0.3314, 0.6667, 0.5421], ["Ga", 0.3255, 0.1697, 0.5448], ["Ga", 0.5023, 0.5091, 0.5441], ["Ga", 0.6711, 0.8409, 0.5401], ["Ga", 0.4995, 0.0003, 0.5449], ["Ga", 0.6614, 0.3346, 0.5443], ["Ga", 0.8367, 0.6674, 0.5417], ["Ga", 0.8328, 0.1705, 0.5415], ["N", 0.1668, 0.6703, 0.5296], ["N", 0.3337, 0.0057, 0.5321], ["N", 0.1636, 0.1669, 0.5297], ["N", 0.3362, 0.5041, 0.53], ["N", 0.4996, 0.835, 0.5307], ["N", 0.4937, 0.3363, 0.5322], ["N", 0.67, 0.671, 0.53], ["N", 0.8344, 0.0049, 0.5284], ["N", 0.6624, 0.1681, 0.5308], ["N", 0.8299, 0.4986, 0.5302], ["N", 0.0014, 0.8357, 0.5301], ["N", 0.9999, 0.336, 0.5294], ["Ga", 0.1668, 0.6672, 0.492], ["Ga", 0.334, 0.0015, 0.4932], ["Ga", 0.1671, 0.1668, 0.492], ["Ga", 0.3345, 0.5009, 0.4922], ["Ga", 0.4995, 0.834, 0.4924], ["Ga", 0.4989, 0.3336, 0.4933], ["Ga", 0.6668, 0.6666, 0.4921], ["Ga", 0.8337, 0.001, 0.4913], ["Ga", 0.6655, 0.1668, 0.4928], ["Ga", 0.8323, 0.4991, 0.4923], ["Ga", 0.0004, 0.8334, 0.492], ["Ga", 0.9998, 0.3335, 0.4918], ["N", 0.0, 0.5, 0.4799], ["N", 0.1667, 0.8333, 0.4799], ["N", 0.0, 0.0, 0.4799], ["N", 0.1667, 0.3333, 0.4799], ["N", 0.3333, 0.6667, 0.4799], ["N", 0.3333, 0.1667, 0.4799], ["N", 0.5, 0.5, 0.4799], ["N", 0.6667, 0.8333, 0.4799], ["N", 0.5, 0.0, 0.4799], ["N", 0.6667, 0.3333, 0.4799], ["N", 0.8333, 0.6667, 0.4799], ["N", 0.8333, 0.1667, 0.4799], ["Ga", 0.0, 0.5, 0.442], ["Ga", 0.1667, 0.8333, 0.442], ["Ga", 0.0, 0.0, 0.442], ["Ga", 0.1667, 0.3333, 0.442], ["Ga", 0.3333, 0.6667, 0.442], ["Ga", 0.3333, 0.1667, 0.442], ["Ga", 0.5, 0.5, 0.442], ["Ga", 0.6667, 0.8333, 0.442], ["Ga", 0.5, 0.0, 0.442], ["Ga", 0.6667, 0.3333, 0.442], ["Ga", 0.8333, 0.6667, 0.442], ["Ga", 0.8333, 0.1667, 0.442], ["N", 0.1667, 0.6667, 0.4296], ["N", 0.3333, 1.0, 0.4296], ["N", 0.1667, 0.1667, 0.4296], ["N", 0.3333, 0.5, 0.4296], ["N", 0.5, 0.8333, 0.4296], ["N", 0.5, 0.3333, 0.4296], ["N", 0.6667, 0.6667, 0.4296], ["N", 0.8333, 1.0, 0.4296], ["N", 0.6667, 0.1667, 0.4296], ["N", 0.8333, 0.5, 0.4296], ["N", 0.0, 0.8333, 0.4296], ["N", 1.0, 0.3333, 0.4296], ["Ga", 0.1667, 0.6667, 0.3918], ["Ga", 0.3333, 1.0, 0.3918], ["Ga", 0.1667, 0.1667, 0.3918], ["Ga", 0.3333, 0.5, 0.3918], ["Ga", 0.5, 0.8333, 0.3918], ["Ga", 0.5, 0.3333, 0.3918], ["Ga", 0.6667, 0.6667, 0.3918], ["Ga", 0.8333, 1.0, 0.3918], ["Ga", 0.6667, 0.1667, 0.3918], ["Ga", 0.8333, 0.5, 0.3918], ["Ga", 0.0, 0.8333, 0.3918], ["Ga", 1.0, 0.3333, 0.3918], ["N", 0.0, 0.5, 0.3794], ["N", 0.1667, 0.8333, 0.3794], ["N", 0.0, 0.0, 0.3794], ["N", 0.1667, 0.3333, 0.3794], ["N", 0.3333, 0.6667, 0.3794], ["N", 0.3333, 0.1667, 0.3794], ["N", 0.5, 0.5, 0.3794], ["N", 0.6667, 0.8333, 0.3794], ["N", 0.5, 0.0, 0.3794], ["N", 0.6667, 0.3333, 0.3794], ["N", 0.8333, 0.6667, 0.3794], ["N", 0.8333, 0.1667, 0.3794], ["Ga", 0.0, 0.5, 0.3416], ["Ga", 0.1667, 0.8333, 0.3416], ["Ga", 0.0, 0.0, 0.3416], ["Ga", 0.1667, 0.3333, 0.3416], ["Ga", 0.3333, 0.6667, 0.3416], ["Ga", 0.3333, 0.1667, 0.3416], ["Ga", 0.5, 0.5, 0.3416], ["Ga", 0.6667, 0.8333, 0.3416], ["Ga", 0.5, 0.0, 0.3416], ["Ga", 0.6667, 0.3333, 0.3416], ["Ga", 0.8333, 0.6667, 0.3416], ["Ga", 0.8333, 0.1667, 0.3416], ["N", 0.1667, 0.6667, 0.3292], ["N", 0.3333, 1.0, 0.3292], ["N", 0.1667, 0.1667, 0.3292], ["N", 0.3333, 0.5, 0.3292], ["N", 0.5, 0.8333, 0.3292], ["N", 0.5, 0.3333, 0.3292], ["N", 0.6667, 0.6667, 0.3292], ["N", 0.8333, 1.0, 0.3292], ["N", 0.6667, 0.1667, 0.3292], ["N", 0.8333, 0.5, 0.3292], ["N", 0.0, 0.8333, 0.3292], ["N", 1.0, 0.3333, 0.3292], ["H", 0.3333, 1.0, 0.3095], ["H", 0.1667, 0.1667, 0.3095], ["H", 0.3333, 0.5, 0.3095], ["H", 0.5, 0.8333, 0.3095], ["H", 0.6667, 0.6667, 0.3095], ["H", 0.6667, 0.1667, 0.3095], ["H", 0.8333, 0.5, 0.3095], ["H", 0.0, 0.8333, 0.3095], ["H", 1.0, 0.3333, 0.3095], ["Ga", 0.0026, 0.4987, 0.0019], ["Ga", 0.1657, 0.8299, 0.0012], ["Ga", 0.9985, 0.9958, 0.997], ["Ga", 0.1695, 0.3305, 0.0054], ["Ga", 0.335, 0.6669, 0.9979], ["Ga", 0.3345, 0.1612, 0.994], ["Ga", 0.5055, 0.4994, 0.9968], ["Ga", 0.6675, 0.8337, 0.0005], ["Ga", 0.5006, 0.9984, 0.0021], ["Ga", 0.6661, 0.3288, 0.9996], ["Ga", 0.8353, 0.664, 0.0023], ["Ga", 0.8333, 0.1628, 0.0003], ["N", 0.1693, 0.6644, 0.013], ["N", 0.3332, 0.999, 0.0125], ["N", 0.1687, 0.162, 0.0106], ["N", 0.3385, 0.4995, 0.0109], ["N", 0.5004, 0.8311, 0.0126], ["N", 0.4995, 0.3309, 0.0101], ["N", 0.6667, 0.6646, 0.0123], ["N", 0.8356, 0.9984, 0.0124], ["N", 0.6682, 0.1669, 0.0129], ["N", 0.8313, 0.4944, 0.013], ["N", 0.9999, 0.8323, 0.0126], ["N", 0.0015, 0.33, 0.0127], ["Ga", 0.168, 0.6673, 0.0503], ["Ga", 0.3333, 0.0007, 0.0499], ["Ga", 0.1672, 0.1634, 0.0495], ["Ga", 0.3363, 0.5021, 0.0499], ["Ga", 0.5, 0.833, 0.0502], ["Ga", 0.4991, 0.3325, 0.0487], ["Ga", 0.666, 0.6662, 0.05], ["Ga", 0.834, 0.9995, 0.0499], ["Ga", 0.6668, 0.1671, 0.0504], ["Ga", 0.8322, 0.4988, 0.0506], ["Ga", 0.0002, 0.8339, 0.0501], ["Ga", 0.999, 0.3326, 0.0509], ["N", 0.0, 0.5, 0.0626], ["N", 0.1667, 0.8333, 0.0626], ["N", 0.0, 0.0, 0.0626], ["N", 0.1667, 0.3333, 0.0626], ["N", 0.3333, 0.6667, 0.0626], ["N", 0.3333, 0.1667, 0.0626], ["N", 0.5, 0.5, 0.0626], ["N", 0.6667, 0.8333, 0.0626], ["N", 0.5, 0.0, 0.0626], ["N", 0.6667, 0.3333, 0.0626], ["N", 0.8333, 0.6667, 0.0626], ["N", 0.8333, 0.1667, 0.0626], ["Ga", 0.0, 0.5, 0.1004], ["Ga", 0.1667, 0.8333, 0.1004], ["Ga", 0.0, 0.0, 0.1004], ["Ga", 0.1667, 0.3333, 0.1004], ["Ga", 0.3333, 0.6667, 0.1004], ["Ga", 0.3333, 0.1667, 0.1004], ["Ga", 0.5, 0.5, 0.1004], ["Ga", 0.6667, 0.8333, 0.1004], ["Ga", 0.5, 0.0, 0.1004], ["Ga", 0.6667, 0.3333, 0.1004], ["Ga", 0.8333, 0.6667, 0.1004], ["Ga", 0.8333, 0.1667, 0.1004], ["N", 0.1667, 0.6667, 0.1128], ["N", 0.3333, 1.0, 0.1128], ["N", 0.1667, 0.1667, 0.1128], ["N", 0.3333, 0.5, 0.1128], ["N", 0.5, 0.8333, 0.1128], ["N", 0.5, 0.3333, 0.1128], ["N", 0.6667, 0.6667, 0.1128], ["N", 0.8333, 1.0, 0.1128], ["N", 0.6667, 0.1667, 0.1128], ["N", 0.8333, 0.5, 0.1128], ["N", 0.0, 0.8333, 0.1128], ["N", 1.0, 0.3333, 0.1128], ["Ga", 0.1667, 0.6667, 0.1506], ["Ga", 0.3333, 1.0, 0.1506], ["Ga", 0.1667, 0.1667, 0.1506], ["Ga", 0.3333, 0.5, 0.1506], ["Ga", 0.5, 0.8333, 0.1506], ["Ga", 0.5, 0.3333, 0.1506], ["Ga", 0.6667, 0.6667, 0.1506], ["Ga", 0.8333, 1.0, 0.1506], ["Ga", 0.6667, 0.1667, 0.1506], ["Ga", 0.8333, 0.5, 0.1506], ["Ga", 0.0, 0.8333, 0.1506], ["Ga", 1.0, 0.3333, 0.1506], ["N", 0.0, 0.5, 0.163], ["N", 0.1667, 0.8333, 0.163], ["N", 0.0, 0.0, 0.163], ["N", 0.1667, 0.3333, 0.163], ["N", 0.3333, 0.6667, 0.163], ["N", 0.3333, 0.1667, 0.163], ["N", 0.5, 0.5, 0.163], ["N", 0.6667, 0.8333, 0.163], ["N", 0.5, 0.0, 0.163], ["N", 0.6667, 0.3333, 0.163], ["N", 0.8333, 0.6667, 0.163], ["N", 0.8333, 0.1667, 0.163], ["Ga", 0.0, 0.5, 0.2008], ["Ga", 0.1667, 0.8333, 0.2008], ["Ga", 0.0, 0.0, 0.2008], ["Ga", 0.1667, 0.3333, 0.2008], ["Ga", 0.3333, 0.6667, 0.2008], ["Ga", 0.3333, 0.1667, 0.2008], ["Ga", 0.5, 0.5, 0.2008], ["Ga", 0.6667, 0.8333, 0.2008], ["Ga", 0.5, 0.0, 0.2008], ["Ga", 0.6667, 0.3333, 0.2008], ["Ga", 0.8333, 0.6667, 0.2008], ["Ga", 0.8333, 0.1667, 0.2008], ["N", 0.1667, 0.6667, 0.2132], ["N", 0.3333, 1.0, 0.2132], ["N", 0.1667, 0.1667, 0.2132], ["N", 0.3333, 0.5, 0.2132], ["N", 0.5, 0.8333, 0.2132], ["N", 0.5, 0.3333, 0.2132], ["N", 0.6667, 0.6667, 0.2132], ["N", 0.8333, 1.0, 0.2132], ["N", 0.6667, 0.1667, 0.2132], ["N", 0.8333, 0.5, 0.2132], ["N", 0.0, 0.8333, 0.2132], ["N", 1.0, 0.3333, 0.2132], ["H", 0.3333, 1.0, 0.2329], ["H", 0.1667, 0.1667, 0.2329], ["H", 0.3333, 0.5, 0.2329], ["H", 0.5, 0.8333, 0.2329], ["H", 0.6667, 0.6667, 0.2329], ["H", 0.6667, 0.1667, 0.2329], ["H", 0.8333, 0.5, 0.2329], ["H", 0.0, 0.8333, 0.2329], ["H", 1.0, 0.3333, 0.2329], ["N", 0.8103, 0.4183, 0.7473], ["O", 0.8104, 0.1515, 0.9655], ["O", 0.8727, 0.1158, 0.6689], ["O", 0.7693, 0.7609, 0.9237], ["O", 0.3334, 0.4102, 0.6375], ["O", 0.7283, 0.0174, 0.6209], ["O", 0.0624, 0.4335, 0.777], ["Al", 0.6989, 0.6983, 0.5881], ["Ca", 0.8697, 0.3926, 0.8901], ["O", 0.2192, 0.316, 0.7431], ["Ca", 0.9926, 0.234, 0.7539], ["O", 0.6158, 0.292, 0.8995], ["Al", 0.6689, 0.1497, 0.9497], ["O", 0.7581, 0.7304, 0.6704], ["N", 0.0165, 0.1607, 0.6187], ["O", 0.8256, 0.1534, 0.5763], ["Al", 0.614, 0.1291, 0.8896], ["Ca", 0.6613, 0.1696, 0.6015], ["Ca", 0.0891, 0.8044, 0.7784], ["Ca", 0.2766, 0.7703, 0.6561], ["Ca", 0.447, 0.5043, 0.7382], ["Al", 0.8508, 0.8253, 0.7382], ["Ca", 0.7395, 0.5087, 0.7806], ["Ca", 0.6224, 0.8729, 0.759], ["O", 0.4705, 0.054, 0.8664], ["Ca", 0.473, 0.3603, 0.6082], ["Ca", 0.5006, 0.3251, 0.9346], ["Ca", 0.3568, 0.0916, 0.6675], ["O", 0.3804, 0.859, 0.6944], ["O", 0.659, 0.4794, 0.6318], ["O", 0.9261, 0.6728, 0.6362], ["Ca", 0.1912, 0.8467, 0.7178], ["O", 0.7436, 0.7646, 0.6197], ["O", 0.4918, 0.9818, 0.5807], ["Al", 0.9969, 0.4976, 0.7539], ["Ca", 0.7732, 0.1689, 0.8217], ["Al", 0.3343, 0.9767, 0.953], ["Ca", 0.6796, 0.8746, 0.6564], ["Al", 0.7606, 0.6491, 0.6412], ["O", 0.177, 0.3304, 0.5759], ["O", 0.7035, 0.8549, 0.5766], ["O", 0.692, 0.3272, 0.9606], ["Ca", 0.901, 0.5904, 0.7141], ["N", 0.8468, 0.5298, 0.8592], ["O", 0.253, 0.4428, 0.8122], ["Ca", 0.8314, 0.0037, 0.9377], ["Ca", 0.4307, 0.909, 0.8301], ["O", 0.3202, 0.8739, 0.9256], ["Al", 0.8441, 0.0278, 0.5937], ["N", 0.6602, 0.0662, 0.9189], ["N", 0.3461, 0.144, 0.9584], ["O", 0.2809, 0.1593, 0.5823], ["O", 0.5886, 0.1508, 0.6891], ["Ca", 0.222, 0.534, 0.8505], ["Ca", 0.0197, 0.8605, 0.6723], ["Al", 0.6451, 0.6125, 0.6943], ["O", 0.0801, 0.6954, 0.6838], ["O", 0.6641, 0.817, 0.9649], ["O", 0.7461, 0.2039, 0.8649], ["O", 0.2065, 0.5129, 0.6696], ["Ca", 0.6625, 0.3217, 0.6595], ["N", 0.8919, 0.3652, 0.7279], ["O", 0.154, 0.6288, 0.6211], ["Ca", 0.181, 0.1036, 0.7296], ["Ca", 0.5057, 0.8032, 0.601], ["O", 0.4689, 0.5648, 0.6884], ["Ca", 0.8376, 0.4945, 0.6025], ["O", 0.959, 0.6282, 0.8074], ["O", 0.3019, 0.8627, 0.7946], ["Ca", 0.8272, 0.6582, 0.8919], ["Ca", 0.9392, 0.9772, 0.7883], ["O", 0.9884, 0.4993, 0.9671], ["Al", 0.1611, 0.6664, 0.5885], ["O", 0.1724, 0.092, 0.6832], ["O", 0.8527, 0.7614, 0.7695], ["Ca", 0.2727, 0.63, 0.7136], ["Ca", 0.1594, 0.6456, 0.9409], ["Al", 0.4825, 0.016, 0.712], ["O", 0.6071, 0.9846, 0.7979], ["O", 0.8382, 0.6775, 0.578], ["O", 0.7212, 0.3453, 0.8142], ["O", 0.5146, 0.3871, 0.7638], ["O", 0.9081, 0.5585, 0.9222], ["O", 0.3355, 0.6697, 0.9632], ["Ca", 0.5899, 0.3038, 0.7284], ["Ca", 0.0121, 0.5237, 0.6559], ["O", 0.6882, 0.6987, 0.7243], ["Ca", 0.2965, 0.2844, 0.7828], ["O", 0.4181, 0.678, 0.7492], ["O", 0.3105, 0.6602, 0.5781], ["O", 0.5432, 0.5177, 0.9609], ["O", 0.9706, 0.184, 0.7994], ["Al", 0.8457, 0.4983, 0.953], ["O", 0.1509, 0.0491, 0.7761], ["O", 0.8453, 0.3147, 0.6343], ["Ca", 0.2761, 0.8985, 0.8861], ["O", 0.9865, 0.8443, 0.7181], ["O", 0.2496, 0.7413, 0.8537], ["O", 0.824, 0.6416, 0.9657], ["O", 0.4943, 0.1792, 0.6305], ["O", 0.2066, 0.9264, 0.6391], ["O", 0.6516, 0.3378, 0.5795], ["Al", 0.8737, 0.168, 0.637], ["O", 0.5341, 0.5573, 0.5798], ["O", 0.507, 0.0101, 0.9657], ["O", 0.1723, 0.8338, 0.9657], ["O", 0.8652, 0.9919, 0.7455], ["O", 0.9824, 0.9812, 0.9623], ["O", 0.9869, 0.0087, 0.5775], ["O", 0.1625, 0.821, 0.5792], ["Al", 0.6915, 0.6816, 0.9528], ["Ca", 0.0134, 0.8411, 0.9361], ["Ca", 0.4982, 0.8332, 0.9373], ["Al", 0.0739, 0.3621, 0.8063], ["Al", 0.377, 0.552, 0.6592], ["Ca", 0.2704, 0.6525, 0.7798], ["O", 0.4566, 0.7201, 0.6431], ["N", 0.374, 0.0708, 0.7291], ["Al", 0.1259, 0.1711, 0.5907], ["Ca", 0.0461, 0.7405, 0.8474], ["Ca", 0.1344, 0.2405, 0.6634], ["Ca", 0.4596, 0.039, 0.7709], ["Ca", 0.0159, 0.8456, 0.6079], ["Ca", 0.1909, 0.4487, 0.6104], ["O", 0.0125, 0.5179, 0.5766], ["O", 0.6055, 0.0239, 0.7344], ["O", 0.675, 0.4704, 0.6945], ["Al", 0.8813, 0.4779, 0.8276], ["Ca", 0.3367, 0.0159, 0.6037], ["N", 0.1273, 0.6705, 0.7454], ["Ca", 0.7825, 0.1518, 0.7064], ["O", 0.0478, 0.8329, 0.8885], ["O", 0.9991, 0.409, 0.8315], ["Ca", 0.6161, 0.3177, 0.8546]]}, "definitions": "The barrier for holes is the channel's valence edge less the insulator's, and that for electrons is the insulator's conduction edge less the channel's. By our own rule, the glass's valence edge passes over one filled level for every 20 anions, which in oxides usually puts it 0.2 to 0.7 eV under the highest, and with nitrogen can put it further. Its conduction edge passes over up to as many empty levels that are spread over fewer than ten atoms.", "run_times": ["r²SCAN and HSE06 on the channel's crystal (4 atoms): 11 s on 16 vCPUs (Intel Xeon).", "melt, quench and vibrations of the glass with PET-MAD, 6 runs (113 atoms): 2,043 to 2,479 s each on 4 vCPUs (AMD EPYC).", "r²SCAN relaxation of the glass in the DFT code, 6 runs (113 atoms): 117 to 490 s each on 16 vCPUs (Intel Xeon).", "levels of the glass in the DFT code, once with HSE06 and twice with dielectric-dependent PBE0, 6 runs (113 atoms): 355 to 992 s each on 16 vCPUs (Intel Xeon).", "melt and quench of the insulator on the channel with PET-MAD, 10 runs (302 atoms): 998 to 2,071 s each on 16 vCPUs (AMD EPYC, Intel Xeon).", "r²SCAN relaxation of the stack in the DFT code, 10 runs (392 atoms): 447 to 1,604 s each on 16 vCPUs (Intel Xeon)."]}